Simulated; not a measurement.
{"formula": "AlAs", "space_group": "F-43m", "property": "a dopant's or impurity's charge states, levels and formation energy", "of": {"defect": "Ba on Al's site"}, "series": ["Guests on Al's site in AlAs (F-43m)", "Ba on Al's site in different crystals"], "results": {"r²SCAN": {"method": {"name": "r²SCAN supercell at one k-point, searched from several starting structures in PBEsol, corrected for its size, and set against HSE06's band edges, with the energies of the states that are stable or nearly so from a larger supercell of 128 atoms", "program": "VASP 6.6.1 for the supercells and the alignment of the band edges, and our DFT code for the host's permittivities, gap in HSE06 and competing phases, with our own scripts for the search, the relaxations and the size correction", "known_error": "As it's run here, 23 levels of single acceptors were 0.20 eV from measured ones on average, or 48% of their mean depth, and mostly too deep. It gave no value for 1 more, which may be the harder ones. The tests of the method as it's run here weren't blind: the calculation, and our rules for which values count, were refined after results on those cases had been seen, though nothing was fitted to them. With earlier builds and no larger supercell, a blind test missed our pass mark on 15 acceptors, whose depths were 0.20 eV from measured ones on average (75% of the mean depth), and mostly too large. Formation energies were checked only for 8 interstitial 3d metals in Si, and were 0.43 eV (16%) from measured ones on average, and mostly too low.", "formation_energies": "They are VASP's, all raised by 0.01 eV, which is our DFT code's difference from it on single points at a charge of 0, each with its own elements. That is because VASP's PAW files here are lighter."}, "values": {"host_band_gap_in_HSE06_eV": 2.09, "stable_charges": [1, 0, -1], "transition_levels": [{"charges": "+1/0", "above_valence_band_eV": 0.68, "below_conduction_band_eV": 1.41}, {"charges": "0/-1", "above_valence_band_eV": 1.24, "below_conduction_band_eV": 0.84}], "formation_energy_with_fermi_level_at_valence_band_top_eV": {"+1": 2.71, "0": 3.39, "-1": 4.63}, "formation_energy_with_fermi_level_in_mid_gap_eV": 3.39, "growth_for_these_energies": {"favours_the_defect": "most", "chemical_potentials_from_elements_at_0_K_eV": {"Ba": -2.64, "Al": -1.1}, "in_equilibrium_with": ["solid BaAs₃ from the Materials Project", "solid Ba₃Al₃As₅ from the Materials Project"]}, "unpaired_electrons": {"+1": 0, "0": 1, "-1": 0}, "capture_of_a_carrier": {"charge_before": -1, "captures": "hole", "zero_phonon_line_eV": 1.24, "relaxation_energy_eV": 0.26, "mean_phonon_energy_meV": 28, "huang_rhys_factor": 9.1, "classical_barrier_to_nonradiative_capture_eV": 0.95, "emission_peak_if_radiative_eV": 0.99, "emission_width_at_300_K_eV": 0.28}}, "bader_charges": {"method": "Bader's partition of r²SCAN's density in our DFT code, on VASP's structures and spins, in units of e. They are usually much smaller than formal charges.", "by_the_cell's_charge": {"+1": {"guest": 1.27, "atom_that_it_replaces": 2.11, "nearest_neighbours": [{"element": "Al", "count": 4, "mean_charge": 2.07, "in_the_perfect_crystal": 2.11}, {"element": "As", "count": 6, "mean_charge": -1.91, "in_the_perfect_crystal": -2.11}]}, "0": {"guest": 1.25, "atom_that_it_replaces": 2.11, "nearest_neighbours": [{"element": "As", "count": 4, "mean_charge": -1.92, "in_the_perfect_crystal": -2.11}]}, "−1": {"guest": 1.23, "atom_that_it_replaces": 2.11, "nearest_neighbours": [{"element": "Al", "count": 1, "mean_charge": 2.09, "in_the_perfect_crystal": 2.11}, {"element": "As", "count": 4, "mean_charge": -2.05, "in_the_perfect_crystal": -2.11}]}}}, "second_code": {"method": "Our DFT code repeated the stable states in r²SCAN as single points on VASP's structures and spins, with its own PAW files and its own energies of the elements. It then searched each for a lower electronic state, with the spin free and the atoms held. The structures, the band edges, any change in a larger supercell and any hydrogen-like estimate are taken from the first calculation, so those aren't checked.", "levels_above_valence_band": {"(+1/0)": {"VASP_eV": 0.68, "dft_eV": 0.69, "difference_as_percent_of_the_gap": 0.3}, "(0/−1)": {"VASP_eV": 1.24, "dft_eV": 1.24, "difference_as_percent_of_the_gap": -0.2}}, "formation_energy_from_the_elements_in_mid_gap": {"VASP_eV": 1.84, "dft_eV": 1.85, "difference_as_percent": 0.3}, "search_by_charge": {"+1": "It found no state more than 0.05 eV lower.", "0": "It found no state more than 0.05 eV lower.", "−1": "It found no state more than 0.05 eV lower."}}, "g0w0": {"method": "Our DFT code ran G₀W₀ from r²SCAN, without spin–orbit coupling, on the host's own cell, with a k-mesh of 4×4×4, and on the defect's closed shells, with the supercell's 54 sites and one k-point. A closed shell's quasiparticle gives the level with the atoms held, and our own code corrects that for the cell's size, taking its charge as a point. VASP's energy of the relaxation that follows is added where an electron leaves, and subtracted where one arrives. A level that takes several electrons at once is the mean of its steps. These levels weren't converged in the cell's size or checked against measurements, and a d or f level can depend strongly on the functional from which G₀W₀ starts.", "host's_gap_eV": 2.4, "levels": {"(+1/0)": {"r²SCAN's_level_as_percent_of_HSE06's_gap": 33, "G₀W₀'s_level_above_its_valence_band_eV": 0.84, "as_percent_of_its_gap": 35, "steps": [{"from_charge": 1, "to_charge": 0, "G₀W₀'s_level_with_the_atoms_held_eV": 1.78, "r²SCAN's_relaxation_energy_eV": 0.45, "change_in_a_larger_supercell_eV": -0.49}]}, "(0/−1)": {"r²SCAN's_level_as_percent_of_HSE06's_gap": 60, "G₀W₀'s_level_above_its_valence_band_eV": 1.33, "as_percent_of_its_gap": 56, "steps": [{"from_charge": -1, "to_charge": 0, "G₀W₀'s_level_with_the_atoms_held_eV": 1.43, "r²SCAN's_relaxation_energy_eV": 0.26, "change_in_a_larger_supercell_eV": -0.35}]}}}}, "HSE06": {"method": {"name": "HSE06 supercell at one k-point, with the atoms relaxed from where r²SCAN left them after a search in PBEsol, and corrected for its size, with r²SCAN's changes of energy in a larger supercell of 128 atoms", "program": "Our DFT code, after the semilocal runs in VASP 6.6.1, with our own scripts for the search, the relaxations and the size correction", "known_error": "As it's run here, 22 levels of single acceptors were 0.12 eV from measured ones on average, or 29% of their mean depth. It gave no value for 2 more, which may be the harder ones. The tests of the method as it's run here weren't blind: the calculation, and our rules for which values count, were refined after results on those cases had been seen, though nothing was fitted to them."}, "values": {"host_band_gap_eV": 2.09, "stable_charges": [1, 0, -1], "transition_levels": [{"charges": "+1/0", "above_valence_band_eV": 0.7, "below_conduction_band_eV": 1.39}, {"charges": "0/-1", "above_valence_band_eV": 1.16, "below_conduction_band_eV": 0.93}], "capture_of_a_carrier": {"charge_before": -1, "captures": "hole", "zero_phonon_line_eV": 1.16, "relaxation_energy_eV": 0.27, "mean_phonon_energy_meV": 27, "huang_rhys_factor": 10.0, "classical_barrier_to_nonradiative_capture_eV": 0.72, "emission_peak_if_radiative_eV": 0.89, "emission_width_at_300_K_eV": 0.29}}}, "DD-RSH-CAM": {"method": {"name": "DD-RSH-CAM supercell at one k-point, with the atoms relaxed from where r²SCAN left them after a search in PBEsol, and corrected for its size, with r²SCAN's changes of energy in a larger supercell of 128 atoms", "program": "Our DFT code, after the semilocal runs in VASP 6.6.1, with our own scripts for the search, the relaxations and the size correction", "known_error": "As it's run here, 20 levels of single acceptors were 0.53 eV from measured ones on average, or 122% of their mean depth, and mostly too deep. We count that as a miss. It gave no value for 4 more, which may be the harder ones. The tests of the method as it's run here weren't blind: the calculation, and our rules for which values count, were refined after results on those cases had been seen, though nothing was fitted to them."}, "values": {"host_band_gap_eV": 2.23, "stable_charges": [1, 0, -1], "transition_levels": [{"charges": "+1/0", "above_valence_band_eV": 0.81, "below_conduction_band_eV": 1.42}, {"charges": "0/-1", "above_valence_band_eV": 1.27, "below_conduction_band_eV": 0.96}], "capture_of_a_carrier": {"charge_before": -1, "captures": "hole", "zero_phonon_line_eV": 1.27, "relaxation_energy_eV": 0.27, "mean_phonon_energy_meV": 27, "huang_rhys_factor": 10.0, "classical_barrier_to_nonradiative_capture_eV": 0.92, "emission_peak_if_radiative_eV": 1.0, "emission_width_at_300_K_eV": 0.29}}}}, "agreement": "The functionals r²SCAN, HSE06 and DD-RSH-CAM agree that this defect can turn positive (a donor level) or negative (an acceptor level), and that it is stable at a charge of +1, 0 and −1. A level counts here however deep it is, and needn't dope the crystal. Of the levels that can be compared, (+1/0) differs most: r²SCAN, HSE06 and DD-RSH-CAM put it 33%, 33% and 36% of the way up their gaps, and differ by 3% of the gap. These results aren't independent: the hybrids start from r²SCAN's structures and spins, or from each other's, and try no other charge, and r²SCAN takes HSE06's band edges.", "formation_energy_from_the_elements_in_mid_gap": {"about": "The guest comes from its element at 0 K, and any atom that it replaces returns to its own, so no compound limits their chemical potentials. The Fermi level is in the middle of HSE06's gap, and each method has its own lowest charge there. The elements have r²SCAN's structures and magnetic orders in each method, but for weak moments and moves worth under 0.05 eV, and any change that r²SCAN found in a larger supercell is added in each. Unless it's noted otherwise, the r²SCAN and rev-vdW-DF2 values are VASP's, shifted by our DFT code's difference from it on single points in r²SCAN. The HSE06 value comes from the same code and supercells as its levels, with no dispersion forces. The rev-vdW-DF2 value comes from single points in VASP on r²SCAN's structures and spins, at each charge within 0.5 eV of the lowest in r²SCAN. HSE06's and rev-vdW-DF2's formation energies haven't been checked against measurements.", "r²SCAN": {"program": "VASP, shifted towards our DFT code", "charge": 0, "energy_eV": 1.85}, "HSE06": {"program": "our DFT code", "charge": 0, "energy_eV": 2.02, "by_charge_with_fermi_level_at_valence_band_top_eV": {"+1": 1.32, "0": 2.02, "−1": 3.18}}, "rev-vdW-DF2": {"program": "VASP, shifted towards our DFT code", "charge": 0, "energy_eV": 1.71}, "agreement": {"on_the_sign": "they agree", "spread_eV": 0.31, "spread_as_percent_of_the_mean_size": 17}}, "explaining_quantities": {"about": "These are for the first supercell, and the charges that came out stable, except those whose energy is only an estimate. Each functional relaxes from the last one's structure, and stops once it's predicted to gain under 8 meV more (16 in r²SCAN, after its first step), so distances may be a few hundredths of an Å off its own minimum, or still the last one's. One k-point can split bonds that should be equal, by as much as 6% for a soft centre in a narrow gap, and so a splitting of that size doesn't show a real distortion. A guest's move off its site may be false too. Orbitals are Kohn–Sham ones at the supercell's one k-point, which misses the band edges, and count from that functional's own valence-band top with no correction for the cell's charge, so they aren't transition levels. The nearest atoms needn't all be bonded.", "host_band_edges_on_r²SCAN's_structure_with_the_mean_potentials_aligned": {"r²SCAN": {"valence_band_top_eV": 0.0, "conduction_band_bottom_eV": 1.81}, "HSE06": {"valence_band_top_eV": -0.24, "conduction_band_bottom_eV": 1.85}}, "host_static_permittivity_in_r²SCAN_principal_values": [10.2, 10.2, 10.2], "r²SCAN": {"moments_and_shares": "within VASP's atomic spheres", "nearest_atoms_of_the_replaced_atom_Å": {"As": [2.46, 2.46, 2.46, 2.46]}, "by_charge": {"+1": {"nearest_atoms_Å": {"As": [2.94, 2.95, 3.08, 3.08, 3.52, 3.52], "Al": [3.53, 3.53, 3.54, 3.54]}, "guest_off_its_site_Å": 1.11, "largest_move_of_a_host_atom_Å": 0.94, "the_cell's_moment_μB": 0, "highest_filled_orbital": {"eV": -0.11, "percent_on_the_guest": 5}, "lowest_empty_orbital": {"eV": 1.39, "percent_on_the_guest": 9}}, "0": {"nearest_atoms_Å": {"As": [2.9, 2.9, 3.03, 3.04], "Al": [3.56, 3.58, 3.6, 3.62]}, "guest_off_its_site_Å": 0.97, "largest_move_of_a_host_atom_Å": 0.88, "the_cell's_moment_μB": 1, "moment_on_the_guest_μB": 0.04, "highest_filled_orbital": {"eV": 0.84, "percent_on_the_guest": 9}, "lowest_empty_orbital": {"eV": 1.4, "percent_on_the_guest": 10}}, "-1": {"nearest_atoms_Å": {"As": [2.93, 2.95, 2.96, 3.0], "Al": [3.57, 3.65]}, "guest_off_its_site_Å": 0.81, "largest_move_of_a_host_atom_Å": 1.0, "the_cell's_moment_μB": 0, "highest_filled_orbital": {"eV": 1.1, "percent_on_the_guest": 9}, "lowest_empty_orbital": {"eV": 2.37, "percent_on_the_guest": 2}}}}, "HSE06": {"moments_and_shares": "Hirshfeld's and Voronoi's, in our DFT code", "nearest_atoms_of_the_replaced_atom_Å": {"As": [2.46, 2.46, 2.46, 2.46]}, "by_charge": {"+1": {"nearest_atoms_Å": {"As": [2.96, 2.97, 3.11, 3.12, 3.45, 3.45], "Al": [3.49, 3.5, 3.5, 3.51]}, "guest_off_its_site_Å": 1.18, "largest_move_of_a_host_atom_Å": 0.97, "the_cell's_moment_μB": 0, "highest_filled_orbital": {"eV": -0.08, "percent_on_the_guest": 6}, "lowest_empty_orbital": {"eV": 1.88, "percent_on_the_guest": 7}}, "0": {"nearest_atoms_Å": {"As": [2.9, 2.92, 3.06, 3.08], "Al": [3.54, 3.55, 3.58, 3.58]}, "guest_off_its_site_Å": 1.03, "largest_move_of_a_host_atom_Å": 0.9, "the_cell's_moment_μB": 1, "moment_on_the_guest_μB": 0.09, "highest_filled_orbital": {"eV": 0.85, "percent_on_the_guest": 7}, "lowest_empty_orbital": {"eV": 1.76, "percent_on_the_guest": 8}}, "-1": {"nearest_atoms_Å": {"As": [2.93, 2.95, 2.98, 3.02], "Al": [3.52, 3.62, 3.66]}, "guest_off_its_site_Å": 0.85, "largest_move_of_a_host_atom_Å": 1.03, "the_cell's_moment_μB": 0, "highest_filled_orbital": {"eV": 1.04, "percent_on_the_guest": 8}, "lowest_empty_orbital": {"eV": 2.68, "percent_on_the_guest": 2}}}}, "DD-RSH-CAM": {"moments_and_shares": "Hirshfeld's and Voronoi's, in our DFT code", "nearest_atoms_of_the_replaced_atom_Å": {"As": [2.46, 2.46, 2.46, 2.46]}, "by_charge": {"+1": {"nearest_atoms_Å": {"As": [2.96, 2.97, 3.11, 3.12, 3.44, 3.44], "Al": [3.48, 3.49, 3.49, 3.5]}, "guest_off_its_site_Å": 1.19, "largest_move_of_a_host_atom_Å": 0.98, "the_cell's_moment_μB": 0, "highest_filled_orbital": {"eV": -0.08, "percent_on_the_guest": 6}, "lowest_empty_orbital": {"eV": 2.08, "percent_on_the_guest": 7}}, "0": {"nearest_atoms_Å": {"As": [2.92, 2.92, 3.03, 3.05], "Al": [3.53, 3.54, 3.58, 3.59]}, "guest_off_its_site_Å": 1.03, "largest_move_of_a_host_atom_Å": 0.91, "the_cell's_moment_μB": 1, "moment_on_the_guest_μB": 0.09, "highest_filled_orbital": {"eV": 0.85, "percent_on_the_guest": 7}, "lowest_empty_orbital": {"eV": 1.95, "percent_on_the_guest": 8}}, "-1": {"nearest_atoms_Å": {"As": [2.94, 2.96, 2.98, 3.03], "Al": [3.5, 3.61, 3.65]}, "guest_off_its_site_Å": 0.87, "largest_move_of_a_host_atom_Å": 1.06, "the_cell's_moment_μB": 0, "highest_filled_orbital": {"eV": 1.05, "percent_on_the_guest": 8}, "lowest_empty_orbital": {"eV": 2.82, "percent_on_the_guest": 2}}}}}, "structure": {"host": {"relaxed_in": "r²SCAN", "relaxed_by": "our DFT code", "cell": {"a": 5.679}, "sites": [["Al", "4a", 0, 0, 0], ["As", "4c", 0.25, 0.25, 0.25]], "starting_structure": "a measured one from the Crystallography Open Database"}, "defect_in_r²SCAN": {"supercell_vectors_Å": [[-8.518, 0.0, 8.518], [0.0, 8.518, 8.518], [-8.518, 8.518, 0.0]], "the_16_nearest_atoms_from_the_guest_by_charge_Å": {"+1": [["As", 2.04, -0.55, -2.05], ["As", -2.05, -0.57, 2.04], ["As", 1.35, 2.44, 1.32], ["As", -1.33, 2.43, -1.36], ["As", 1.37, -2.95, 1.34], ["As", -1.36, -2.94, -1.39], ["Al", -0.07, -1.78, 3.04], ["Al", -3.06, -1.77, 0.06], ["Al", 3.06, -1.77, -0.1], ["Al", 0.09, -1.75, -3.08], ["Al", 2.8, 1.17, 2.77], ["Al", -2.79, 1.17, -2.82], ["Al", -2.96, 1.42, 2.94], ["Al", 3.0, 1.38, -3.02], ["As", 1.4, -0.26, 4.25], ["Al", 0.0, -4.5, -0.03]], "0": [["As", -1.99, -0.86, 1.93], ["As", 1.93, -0.84, -2.0], ["As", 1.37, 2.34, 1.34], ["As", -1.39, 2.31, -1.41], ["Al", -0.07, -1.97, 2.97], ["Al", 2.99, -1.97, -0.09], ["Al", -3.02, -1.96, 0.0], ["Al", 0.03, -1.95, -3.05], ["As", 1.37, -3.2, 1.35], ["As", -1.41, -3.19, -1.44], ["Al", 2.79, 1.01, 2.76], ["Al", -2.82, 1.01, -2.84], ["Al", -2.93, 1.11, 2.87], ["Al", 2.9, 1.11, -2.95], ["As", 1.38, -0.43, 4.21], ["As", 4.24, -0.43, 1.36]], "-1": [["As", 1.87, -1.03, -2.01], ["As", -1.98, -1.19, 1.84], ["As", 1.46, 2.23, 1.28], ["As", -1.38, 2.17, -1.55], ["Al", -0.02, -2.18, 2.82], ["Al", -2.94, -2.16, -0.13], ["Al", 2.98, -2.14, -0.21], ["Al", 0.06, -2.13, -3.11], ["As", 1.44, -3.43, 1.25], ["Al", 2.85, 0.83, 2.67], ["As", -1.38, -3.43, -1.57], ["Al", -2.84, 0.84, 2.72], ["Al", -2.78, 0.82, -2.97], ["Al", 2.89, 0.85, -3.01], ["As", 1.42, -0.63, 4.09], ["Al", 0.06, 3.6, 2.63]]}}}, "notes": {"on all the methods": ["Charges from +1 to −1 were calculated, in a supercell of 54 atoms whose images lie 12.0 Å apart. There, at one mean-value k-point, away from Γ, VASP relaxed 47 defect structures with PBEsol, and then, with r²SCAN, the best at each charge that the defect held. A relaxation stops, often at its first step in the second functional, once it is predicted to gain under 4 meV more in the first or 8 meV in the second (16 after its first step), and that gain is counted. One that runs out of steps may have up to 50 meV left. The size correction (after Kumagai and Oba) uses a static permittivity of 10.3. Of the structures in PBEsol, 36 began from random distortions, at charges of +1, 0 and −1. Where PBEsol left other forms near the best there, the lowest few were relaxed in r²SCAN too. Last, two in PBEsol began from the best structure of a nearby charge. That stage found no clearly lower state that is counted. Since the first supercell's size can decide between close structures, two more of them, at a charge of −1, were relaxed in r²SCAN in a larger one too. No clearly lower state came of that.", "This Ba has no valence electron left to give once the defect's charge is −1, so at +1 the further holes are on the host's atoms.", "At a charge of +1 the larger supercell changed the energy by far more than is usual, so the two cells may have relaxed to different structures, and the energies and levels there are less sure.", "Only the nearest neighbours are listed, so longer bonds may be left out.", "Every value leaves out spin–orbit coupling, which in r²SCAN narrows the host's gap by 0.09 eV (5%).", "The host was relaxed with its symmetry kept. On a coarser k-mesh that both codes took, VASP's gap with the supercell's PAW files differs from our DFT code's in HSE06 by +0.011 eV (+0.5%), and in DD-RSH-CAM by +0.055 eV (+2.5%). The conduction-band bottom is set by our DFT code's gap, so depths below it from VASP's cells would change by as much against VASP's own.", "DD-RSH-CAM's share of exact exchange comes from the electronic permittivity in r²SCAN, and wasn't made self-consistent. Fitted to the screening in the random-phase approximation on r²SCAN's bands, its inverse range is 1.19 Å⁻¹.", "The search can still miss a lower structure. In 91 settled defects of a random sample, twelve further random starting structures at each charge that they held lowered the least energy at some Fermi level by over 0.1 eV in 11, in r²SCAN's first supercell. The median of those falls was 0.4 eV (17% of the gap), and the largest 1.9 eV. Counting unstable charges too, 27 of 424 states fell by over 0.1 eV. This record's values include no such further random structures.", "To scale any error here, 0.1 eV is 4.8% of this crystal's gap in HSE06. The tests and other runs of ours that the methods' notes cite mostly used earlier builds of the programs."], "on r²SCAN": ["Aligned by the mean electrostatic potential, HSE06's valence-band top lies 0.24 eV below r²SCAN's, and its conduction-band bottom 0.05 eV above r²SCAN's, whose gap is 1.81 eV with the supercell's settings. Unless it is said below, a deep level stays put while those edges move, so its depth changes by that edge's shift.", "With r²SCAN, VASP also relaxed the states that are stable or nearly so in a larger supercell, of 128 atoms whose images lie 16.1 Å apart, and corrected them likewise. That changed their energies by +0.61 eV at +1, +0.11 eV at 0 and −0.24 eV at −1. The results include those changes, while the structures and the relaxation that follows a capture are the first cell's. Any other charge takes the change of the nearest one that was repeated. Counting from the valence-band top, the first cell alone gave (+1/0) at 1.17 eV; (0/−1) at 1.60 eV. A still larger cell might move (+1/0), (0/−1) and the formation energy by up to as much again, either way.", "At a charge of −1, it has 4 As at 2.93 to 3.00 Å and 1 Al at 3.57 Å, where Al had 4 As at 2.46 Å, and lies 0.8 Å off the site, and one As atom has moved 1.0 Å away from the defect's site. At a charge of 0, with one unpaired electron and 59% of the atoms' spin on two As, it has 4 As at 2.90 to 3.04 Å, where Al had 4 As at 2.46 Å, and lies 1.0 Å off the site, and 2 As atoms have moved 0.8 to 0.9 Å away from the defect's site. At a charge of +1, it has 6 As at 2.94 to 3.52 Å and 4 Al at 3.53 Å, where Al had 4 As at 2.46 Å, and lies 1.1 Å off the site, and 2 As atoms have moved 0.9 Å away from the defect's site.", "At a charge of −1 the defect can capture a hole from the valence-band top, which frees 1.24 eV. The atoms then move, by 3.7 amu^½ Å in mass-weighted distance, and give 0.26 eV to phonons, so the emission peaks at 0.99 eV. Of that relaxation, 0.04 eV is the correction for the cell's size, mostly for the ions' polarisation beyond it. The motion and its forces are only those within the cell. By the forces that set off that motion, the phonons' mean energy is 28 meV, and so the Huang–Rhys factor is 9.1. That makes the band 0.20 eV wide at half its height in the cold, and 0.28 eV at 300 K. The two states' parabolas cross 0.95 eV up, which is the classical barrier to capture without light. Any error in HSE06's gap passes into these energies. Stiff modes rule the phonons' mean energy, so the Huang–Rhys factor is a lower bound. In our tests of an earlier version of this method in GaN, emission peaks were 0.15 to 0.9 eV too low, or 4 to 26% of its gap.", "The supercell's shape and volume were held, and the strain around this Ba reaches its images, so the formation energies may be too high or too low.", "The chemical potentials rest on energies at 0 K in r²SCAN, by our DFT code, of the elements, the host and any competing phases, each relaxed within its symmetry and searched for lower magnetic states in small cells. Those phases were picked from lists of known and predicted crystals by earlier calculations and learned potentials' estimates, so one may have been missed. Unmeasured cells that seem to be only the host with a little of the guest weren't counted."], "on HSE06": ["Our DFT code then relaxed the perfect cell and three of the defect's structures in HSE06, on the same lattice. The perfect cell's atoms hardly moved. The valence-band top is the perfect cell's highest level, moved by HSE06's step from its k-point to the true top, and the gap of 2.1 eV is HSE06's by our DFT code.", "At each structure's end our DFT code searched for a lower electronic state, with the net spin free. The atoms were held in that search, so it can miss a state that is lower only once they have moved. For the states that count it found none more than 0.03 eV lower.", "With r²SCAN, VASP also relaxed the states that are stable or nearly so in a larger supercell, of 128 atoms whose images lie 16.1 Å apart, and corrected them likewise. That changed their energies by +0.61 eV at +1, +0.11 eV at 0 and −0.24 eV at −1. HSE06 wasn't run in that cell, and its energies at those charges are given the same changes. A still larger cell might move a level by up to as much again, either way. Any other charge takes the change of the nearest one that was repeated.", "As the Fermi level rises through the gap, the defect's charge goes from +1 to 0, then −1. (+1/0) lies 0.70 eV above the valence-band top and 1.39 eV below the conduction-band bottom. (0/−1) lies 1.16 eV above the valence-band top and 0.93 eV below the conduction-band bottom.", "Counting from the valence-band top, the study from r²SCAN's energies, in the same gap, has (+1/0) at 0.68 eV; (0/−1) at 1.24 eV.", "At a charge of −1, it has 4 As at 2.93 to 3.02 Å and 1 Al at 3.52 Å, where Al had 4 As at 2.46 Å, and lies 0.8 Å off the site, and one As atom has moved 1.0 Å away from the defect's site. At a charge of 0, with one unpaired electron and 61% of the atoms' spin on three As, it has 4 As at 2.90 to 3.08 Å, where Al had 4 As at 2.46 Å, and lies 1.0 Å off the site, and 2 As atoms have moved 0.9 Å away from the defect's site. At a charge of +1, it has 6 As at 2.96 to 3.45 Å and 4 Al at 3.50 Å, where Al had 4 As at 2.46 Å, and lies 1.2 Å off the site, and 2 As atoms have moved 0.9 to 1.0 Å away from the defect's site.", "The defect's own relaxation in HSE06 gained 0.02 eV at +1, 0.01 eV at 0 and 0.01 eV at −1.", "At a charge of −1 the defect can capture a hole from the valence-band top, which frees 1.16 eV. The atoms then move, by 4.4 amu^½ Å in mass-weighted distance, and give 0.27 eV to phonons, so the emission peaks at 0.89 eV. Of that relaxation, 0.04 eV is the correction for the cell's size, mostly for the ions' polarisation beyond it. The motion and its forces are only those within the cell. By the forces that set off that motion, the phonons' mean energy is 27 meV, and so the Huang–Rhys factor is 10.0. That makes the band 0.20 eV wide at half its height in the cold, and 0.29 eV at 300 K. The two states' parabolas cross 0.72 eV up, which is the classical barrier to capture without light. Any error in HSE06's gap passes into these energies. Stiff modes rule the phonons' mean energy, so the Huang–Rhys factor is a lower bound. This hybrid's light, as it's calculated here, wasn't checked against measurement."], "on DD-RSH-CAM": ["Our DFT code then relaxed the perfect cell and three of the defect's structures in DD-RSH-CAM, on the same lattice. The perfect cell's atoms hardly moved. The valence-band top is the perfect cell's highest level, moved by DD-RSH-CAM's step from its k-point to the true top, and the gap of 2.2 eV is DD-RSH-CAM's by our DFT code. DD-RSH-CAM's share of exact exchange falls from 100% at short range to 12% at long range, which is the inverse of the crystal's electronic permittivity, and is half way between at 0.4 Å.", "At each structure's end our DFT code searched for a lower electronic state, with the net spin free. The atoms were held in that search, so it can miss a state that is lower only once they have moved. For the states that count it found none more than 0.03 eV lower.", "With r²SCAN, VASP also relaxed the states that are stable or nearly so in a larger supercell, of 128 atoms whose images lie 16.1 Å apart, and corrected them likewise. That changed their energies by +0.61 eV at +1, +0.11 eV at 0 and −0.24 eV at −1. DD-RSH-CAM wasn't run in that cell, and its energies at those charges are given the same changes. A still larger cell might move a level by up to as much again, either way. Any other charge takes the change of the nearest one that was repeated.", "As the Fermi level rises through the gap, the defect's charge goes from +1 to 0, then −1. (+1/0) lies 0.81 eV above the valence-band top and 1.42 eV below the conduction-band bottom. (0/−1) lies 1.27 eV above the valence-band top and 0.96 eV below the conduction-band bottom.", "Counting from the valence-band top, the study from r²SCAN's energies, in HSE06's gap of 2.1 eV, has (+1/0) at 0.68 eV; (0/−1) at 1.24 eV. That puts (+1/0) 1.41 eV and (0/−1) 0.84 eV below HSE06's conduction-band bottom.", "At a charge of −1, it has 4 As at 2.94 to 3.03 Å and 1 Al at 3.50 Å, where Al had 4 As at 2.46 Å, and lies 0.9 Å off the site, and one As atom has moved 1.1 Å away from the defect's site. At a charge of 0, with one unpaired electron and 61% of the atoms' spin on three As, it has 4 As at 2.92 to 3.05 Å and 2 Al at 3.54 Å, where Al had 4 As at 2.46 Å, and lies 1.0 Å off the site, and 2 As atoms have moved 0.9 Å away from the defect's site. At a charge of +1, it has 6 As at 2.96 to 3.44 Å and 4 Al at 3.49 Å, where Al had 4 As at 2.46 Å, and lies 1.2 Å off the site, and 2 As atoms have moved 0.9 to 1.0 Å away from the defect's site.", "The defect's own relaxation in DD-RSH-CAM gained 0.02 eV at +1, 0.02 eV at 0 and 0.02 eV at −1.", "At a charge of −1 the defect can capture a hole from the valence-band top, which frees 1.27 eV. The atoms then move, by 4.4 amu^½ Å in mass-weighted distance, and give 0.27 eV to phonons, so the emission peaks at 1.00 eV. Of that relaxation, 0.04 eV is the correction for the cell's size, mostly for the ions' polarisation beyond it. The motion and its forces are only those within the cell. By the forces that set off that motion, the phonons' mean energy is 27 meV, and so the Huang–Rhys factor is 10. That makes the band 0.20 eV wide at half its height in the cold, and 0.29 eV at 300 K. The two states' parabolas cross 0.92 eV up, which is the classical barrier to capture without light. Any error in DD-RSH-CAM's gap passes into these energies. Stiff modes rule the phonons' mean energy, so the Huang–Rhys factor is a lower bound. This hybrid's light, as it's calculated here, wasn't checked against measurement."]}, "run_times": ["HSE06 single point, with a search for lower states, in our DFT code, 2 runs (54 atoms): 111 to 133 s each on 8 vCPUs (AMD EPYC).", "HSE06 relaxation, with a search for lower states, in our DFT code, 4 runs (54 atoms): 56 to 262 s each on 8 vCPUs (AMD EPYC).", "HSE06 band edges of the host in our DFT code (2 atoms): 4 s on 16 vCPUs (AMD EPYC).", "DD-RSH-CAM single point, with a search for lower states, in our DFT code, 2 runs (54 atoms): 137 to 147 s each on 8 vCPUs (AMD EPYC).", "DD-RSH-CAM relaxation, with a search for lower states, in our DFT code, 4 runs (54 atoms): 70 to 567 s each on 8 vCPUs (AMD EPYC, Intel Xeon).", "DD-RSH-CAM band edges of the host in our DFT code (2 atoms): 8 s on 16 vCPUs (AMD EPYC).", "HSE06 single point of a reference in our DFT code, 2 runs (1 atoms): 9 to 11 s each on 8 vCPUs (AMD EPYC).", "r²SCAN single point, with a search for lower states, in our DFT code, 4 runs (54 atoms): 31 to 104 s each on 8 vCPUs (AMD EPYC, Intel Xeon).", "r²SCAN single point of a reference in our DFT code, 2 runs (1 atoms): 2 to 6 s each on 8 vCPUs (AMD EPYC, Intel Xeon).", "G₀W₀ of the host in our DFT code (2 atoms): 13 s on 16 vCPUs (Intel Xeon).", "G₀W₀ of a doped supercell in our DFT code, 2 runs (54 atoms): 47 to 160 s each on 16 vCPUs (AMD EPYC)."]}